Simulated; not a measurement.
{"material": "amorphous Ta₇₆Lu₁₃Sc₁₁ oxide", "family": "amorphous high-κ oxides", "design": {"base": "Ta", "second": "Lu", "second_percent": 13, "third": "Sc", "third_percent": 11, "fourth": null, "fourth_percent": 0, "nitrogen": 0}, "nominal_atomic_percent": {"Lu": 3.99, "O": 69.33, "Sc": 3.37, "Ta": 23.31}, "method": "One cell of this glass, which learned potentials quenched from the melt and DFT then relaxed. One cell's values scatter about the glass's. Springs kept the hot anions from pairing. So fast a quench leaves more disorder than a real glass has, and the composition may really crystallise or unmix. VASP then calculated the cells in r²SCAN+rVV10 at one k-point, without spin. A cell counts as relaxed if no force is over 0.15 eV/Å. A learned potential proposes how the ions follow a strain or a field, and directions in which it slides are pinned. That can leave one cell's modulus a fifth too high. The moduli are Voigt's averages, an upper bound. Neighbours are counted within 1.32 times the cation's usual distance to its three nearest anions, and their means are over the cations. The mean bond length averages each kind of bond's median. The formation energy is from the elements' crystals and molecules, whose runs had their own cutoff and k-meshes, with no correction. The electrons' responses are plain r²SCAN's. The spectrum is of independent electrons on a finer mesh, with the empty bands raised by HSE06's shift. Tauc's line is fitted where α is 30,000 to 200,000 per cm, and no gap is given where it ends well below the cells' lowest transitions. The index is at 633 nm, from ε∞ in a finite field, with that spectrum's dispersion.", "check_against_measurements": {"summary": "Against measurements on dense films and bulk glasses of oxides and oxynitrides, this method's mean error, and its root-mean-square error in a change, were: density 1% low and 5% (45 cases); Young's modulus 18% low and 21% (29 cases); index 1% high and 3% (34 cases); dielectric constant κ 3% low and 37% (76 cases); Tauc gap 13% low and 23% (31 cases, and 1 with no value). Over amorphous materials of all sorts, they were 1% high and 2% for 50 bond lengths, and 1% high and 13% for 53 coordination numbers. No formation energy or thermal conductivity was compared.", "properties": {"density": {"bar": "met", "least_change_taken_as_resolved": "12%"}, "Young's modulus": {"bar": "missed, with an error in a change of 21% (23% among films), against a bar of 11% and 64% for predicting no change", "least_change_taken_as_resolved": "26%"}, "refractive index": {"bar": "missed, with an error in a change of 4.1% among films, against a bar of 3.5% and 19% for predicting no change", "least_change_taken_as_resolved": "7%"}, "dielectric constant κ": {"bar": "missed, with an error in a change of 37% (45% among films), against a bar of 15% and 90% for predicting no change", "least_change_taken_as_resolved": "57%"}, "Tauc gap": {"bar": "missed, with an error in a change of 23%, against a bar of 9% and 39% for predicting no change", "least_change_taken_as_resolved": "26%"}, "mean bond length": {"bar": "missed, with an error in a change of 2.7% among films, against a bar of 2% and 22% for predicting no change", "least_change_taken_as_resolved": "4%"}, "mean coordination number": {"bar": "missed, with an error in a change of 13% (15% among films), against a bar of 10% and 69% for predicting no change", "least_change_taken_as_resolved": "17%"}}}, "atoms_in_the_cell": {"Lu": 4, "O": 72, "Sc": 4, "Ta": 24}, "density_g_per_cm3": 7.758, "youngs_modulus_gpa": 99.276, "mean_coordination": 5.906, "mean_bond_length_angstrom": 2.032, "formation_energy_ev_per_atom": -3.191, "static_dielectric_constant": 19.357, "refractive_index": 2.123, "tauc_gap_ev": 4.622, "bulk_modulus_gpa": 60.393, "shear_modulus_gpa": 40.487, "electronic_dielectric_constant": 4.33, "hse06_gap_between_levels_at_gamma_ev": 4.783, "failures": [], "structure_from_the_learned_potential": {"cubic_cell_side_angstrom": 11.322, "positions_angstrom": {"Lu": [[1.824, 2.899, 5.563], [1.566, 0.508, 1.0], [2.283, 7.042, 6.714], [2.817, 3.829, 0.35]], "O": [[6.876, 9.687, 1.479], [0.972, 1.533, 7.412], [4.956, 4.23, 0.911], [6.27, 6.343, 9.622], [4.89, 0.91, 9.261], [8.997, 10.447, 7.656], [0.997, 7.209, 1.948], [9.675, 7.884, 1.648], [1.042, 3.993, 3.537], [6.72, 6.568, 1.602], [1.105, 5.305, 10.889], [2.575, 6.78, 4.522], [8.215, 5.17, 8.348], [2.83, 9.873, 4.158], [0.863, 6.525, 8.155], [6.691, 1.606, 0.852], [3.305, 4.012, 9.598], [9.706, 1.103, 9.964], [7.448, 11.287, 10.298], [5.582, 9.105, 4.261], [1.433, 0.854, 10.263], [8.017, 7.941, 10.752], [6.374, 1.873, 7.026], [4.79, 0.154, 5.574], [11.304, 3.201, 9.56], [9.647, 8.416, 5.745], [3.296, 0.276, 2.263], [4.855, 10.681, 0.072], [8.526, 6.006, 3.828], [8.844, 3.657, 10.877], [7.378, 10.398, 5.358], [2.51, 4.763, 6.517], [9.557, 1.999, 1.248], [0.161, 1.15, 3.214], [11.259, 6.416, 4.339], [7.935, 8.519, 3.351], [2.494, 7.536, 10.249], [7.141, 2.605, 9.575], [6.572, 6.962, 5.702], [7.81, 4.107, 5.844], [5.576, 5.134, 3.649], [2.034, 0.674, 5.286], [10.938, 10.824, 1.013], [5.074, 8.889, 9.454], [3.483, 2.378, 4.131], [5.627, 4.323, 7.565], [5.614, 0.299, 3.075], [1.052, 2.649, 1.097], [2.933, 5.454, 1.948], [9.886, 7.904, 8.502], [3.706, 1.898, 0.469], [8.69, 11.16, 3.128], [9.576, 3.309, 3.711], [10.081, 6.036, 10.124], [3.164, 10.968, 7.591], [10.609, 4.611, 1.436], [4.12, 8.238, 6.202], [1.128, 8.976, 6.845], [11.287, 8.435, 10.803], [3.809, 6.316, 8.16], [11.119, 3.509, 6.005], [10.901, 9.439, 3.329], [9.279, 1.13, 5.25], [7.32, 8.063, 7.899], [11.058, 10.738, 5.702], [8.838, 2.394, 7.411], [1.864, 9.523, 1.18], [6.11, 10.63, 7.71], [0.148, 10.72, 8.342], [4.142, 7.637, 2.549], [3.608, 2.47, 7.109], [4.479, 6.827, 0.242]], "Sc": [[2.756, 7.737, 1.027], [6.186, 8.894, 6.366], [9.755, 7.667, 3.917], [7.912, 0.435, 6.763]], "Ta": [[7.074, 5.532, 4.751], [10.32, 9.236, 7.243], [8.276, 1.796, 11.035], [0.11, 1.295, 9.137], [3.845, 8.394, 4.297], [7.339, 3.512, 7.993], [9.467, 2.995, 5.568], [10.399, 11.165, 3.981], [10.559, 4.396, 10.836], [5.849, 10.69, 9.685], [10.842, 2.927, 2.295], [8.198, 7.001, 9.065], [3.616, 0.565, 4.126], [11.302, 9.067, 1.272], [4.709, 0.918, 7.316], [7.79, 8.058, 1.324], [3.773, 4.311, 7.874], [1.346, 5.871, 3.322], [4.984, 0.81, 1.203], [0.692, 6.904, 9.908], [4.63, 7.126, 9.712], [7.047, 10.242, 3.458], [4.957, 5.716, 1.9], [1.455, 10.934, 6.86]]}}, "structure_relaxed_by_dft": {"cubic_cell_side_angstrom": 11.091, "positions_angstrom": {"Lu": [[1.585, 2.671, 5.186], [1.754, 0.677, 0.728], [2.002, 6.813, 6.269], [2.784, 4.013, 0.165]], "O": [[6.541, 9.235, 1.227], [0.87, 1.487, 6.959], [4.839, 3.616, 1.332], [6.105, 6.26, 9.176], [5.138, 0.712, 9.548], [8.611, 10.383, 7.457], [1.379, 7.336, 1.687], [9.524, 7.604, 1.476], [1.006, 3.814, 3.383], [6.614, 6.073, 1.276], [1.144, 5.373, 10.509], [2.474, 6.678, 4.135], [8.059, 5.057, 7.921], [3.036, 9.843, 3.325], [0.76, 6.243, 7.871], [6.656, 1.764, 1.058], [3.663, 4.523, 9.31], [9.622, 1.009, 9.93], [7.471, 10.947, 10.585], [5.436, 8.739, 4.17], [1.316, 1.008, 9.769], [7.702, 7.953, 10.322], [6.322, 1.627, 7.307], [4.831, 11.04, 5.826], [10.857, 3.312, 9.115], [9.295, 8.283, 5.54], [3.234, 1.239, 2.378], [4.67, 10.764, 0.551], [8.138, 5.901, 4.69], [9.206, 3.454, 0.499], [7.16, 10.087, 5.147], [2.483, 4.479, 6.157], [9.433, 1.444, 1.674], [0.144, 1.59, 3.48], [0.009, 6.284, 4.217], [7.605, 8.029, 3.09], [2.37, 7.507, 9.785], [7.536, 2.761, 9.657], [5.747, 6.827, 5.939], [7.477, 3.561, 5.695], [5.476, 5.099, 3.733], [2.145, 0.384, 5.046], [0.051, 10.763, 1.714], [4.747, 8.379, 10.24], [3.81, 2.34, 4.678], [5.637, 4.278, 7.011], [5.549, 0.295, 3.07], [0.809, 2.847, 0.688], [2.905, 5.046, 2.147], [9.846, 7.762, 8.37], [3.437, 1.985, 11.04], [8.491, 10.543, 2.893], [9.224, 3.689, 3.365], [9.744, 5.907, 9.962], [2.921, 10.723, 7.694], [10.881, 5.0, 1.584], [3.528, 8.434, 5.849], [0.871, 8.737, 6.636], [10.94, 8.492, 10.587], [3.7, 6.302, 7.613], [10.798, 3.622, 5.776], [10.666, 9.009, 3.253], [8.957, 1.192, 4.733], [7.404, 7.943, 7.457], [10.739, 10.568, 5.358], [8.909, 2.227, 7.237], [1.943, 9.599, 0.672], [5.629, 9.897, 8.155], [11.071, 10.556, 8.031], [4.268, 7.362, 2.259], [3.686, 2.29, 7.61], [4.034, 5.999, 0.145]], "Sc": [[3.207, 8.117, 0.599], [5.794, 8.823, 6.288], [9.419, 7.322, 3.876], [7.758, 0.517, 6.301]], "Ta": [[6.533, 5.329, 5.29], [9.914, 9.126, 7.018], [8.286, 1.597, 0.091], [11.019, 1.38, 8.711], [3.631, 8.242, 3.955], [7.413, 3.223, 7.863], [9.229, 3.035, 5.132], [10.23, 10.955, 3.538], [10.568, 4.364, 10.632], [5.841, 10.109, 10.241], [10.583, 3.004, 2.203], [8.018, 6.852, 8.733], [3.905, 0.591, 4.217], [0.197, 8.836, 1.324], [4.628, 0.568, 7.736], [7.648, 7.651, 1.139], [3.802, 4.173, 7.445], [1.163, 5.677, 2.892], [4.753, 1.524, 1.203], [0.509, 6.976, 9.506], [4.308, 6.587, 9.41], [6.794, 9.834, 3.262], [4.873, 5.43, 1.957], [1.378, 10.635, 6.608]]}}, "run_times": ["melt and quench on the learned potential PET-MAD-S 1.6 (with VASP's single points, to correct its pressure), 6 runs (98 to 104 atoms): 4,521 to 7,981 s each on 4 vCPUs (Intel Xeon).", "r²SCAN+rVV10 relaxation in VASP, 6 runs (98 to 104 atoms): 3,252 to 10,303 s each on 16 vCPUs (AMD EPYC).", "r²SCAN response to a field in VASP, 4 runs (98 to 104 atoms): 2,107 to 4,803 s each on 16 vCPUs (AMD EPYC, Intel Xeon).", "r²SCAN+rVV10 force constants in VASP, 4 runs (98 to 104 atoms): 781 to 1,592 s each on 16 vCPUs (AMD EPYC, Intel Xeon).", "r²SCAN+rVV10 elastic constants in VASP, 5 runs (98 to 104 atoms): 1,306 to 2,772 s each on 16 vCPUs (AMD EPYC, Intel Xeon).", "HSE06 levels in VASP, 4 runs (98 to 104 atoms): 267 to 652 s each on 16 vCPUs (AMD EPYC, Intel Xeon).", "r²SCAN optical spectrum in VASP, 4 runs (98 to 104 atoms): 747 to 1,289 s each on 16 vCPUs (AMD EPYC, Intel Xeon).", "r²SCAN+rVV10 elastic constants in VASP, with no result: 1,381 s on 16 vCPUs (Intel Xeon)."]}